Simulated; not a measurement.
{"formula": "KHC2O4", "space_group": "P2_1/c", "property": "lattice thermal conductivity", "of": {"temperature_K": 600}, "method": {"name": "the phonons' Boltzmann equation with three-phonon, four-phonon and isotope scattering, and wave-like tunnelling between branches, on forces from r²SCAN+rVV10", "program": "The DFT code, phono3py 4.13 and FourPhonon 1.3, with our own scripts for the force constants", "known_error": "In our tests near 300 K, some in PBEsol, crystals that were too anharmonic for this method or had imaginary modes came out at 0.3 to 4 times the measured value."}, "notes": ["The crystal is taken as perfectly ordered, and any mixing of its elements on one kind of site, as in a solid solution, would usually lower the conductivity, and greatly if their masses differ widely.", "An element's sites are numbered in the order in which the structure lists them.", "Wavevectors q are in the reciprocal axes of the conventional cell.", "The remaining notes are on the crystal's structure and ground state.", "The gap in r²SCAN+rVV10 is typically 20 to 30% too narrow, by our tests."], "caution": "Some of these results are doubtful; see the notes after them.", "values": {"conductivity_W_per_m_K": null}, "structure": {"cell": {"a": 4.243, "b": 12.938, "c": 7.086, "beta": 98.37}, "sites": [["K", "4e", 0.2145, 0.0666, 0.2623], ["H", "4e", 0.1411, 0.7243, 0.9818], ["C", "4e", 0.3052, 0.155, 0.7189], ["C", "4e", 0.4125, 0.6748, 0.6198], ["O", "4e", 0.1359, 0.2326, 0.6657], ["O", "4e", 0.2709, 0.6025, 0.5348], ["O", "4e", 0.2713, 0.0652, 0.6572], ["O", "4e", 0.3437, 0.7277, 0.0864]], "relaxed_in": "r²SCAN+rVV10", "starting_structure": "a calculated one from the Materials Project"}, "ground_state": {"method": "r²SCAN+rVV10", "program": "dft", "energy_above_hull_meV_per_atom": 82, "magnetic_order": "none"}, "notes_on_the_results": {"notes": ["The conductivity isn't settled, since at 600 K the calculated widths of its phonons are on average 46.7% of their frequencies, counting none as over 100%, and we trust this perturbation theory only up to 8%. Without four-phonon scattering, whose calculated rates are unsure once they are so high, the mean width would be 8.2%. The fitted force constants give no imaginary phonon.", "The solution itself came to 1.23 W/(m K), as a mean over directions. That and the figures below may be far off, and count as no values. In our tests, crystals that were too anharmonic mostly came out at 0.4 to 0.9 times their measured conductivities, but CuI at 4 times. The force constants were fitted to the forces in 70 randomly displaced supercells, with Born charges found by perturbation theory with r²SCAN.", "By direction, the solution came to 1.10 W/(m K) along a, 1.50 along b and 0.83 along c, and its principal values are 0.21, 1.50 and 1.98. The lowest lies 36° from c.", "The heat capacity is 2.61 MJ/(m³ K). In displacements as large as classical thermal motion's, the cubic forces are 20% of the harmonic ones. The strongest bonds set that figure, which says little of a loosely held atom. Over all the modes, most of which carry little heat, the phonons' widths are on average 46.7% of their frequencies, and would be 8.2% without four-phonon scattering. Four-phonon collisions make 54% of the scattering of those that carry the heat.", "Half of the heat is carried by phonons below 265 cm⁻¹, and nine tenths below 751, in a spectrum that reaches 2384 and whose widest gap runs from 1758 to 2195. Half is carried by free paths of over 0.52 nm, in modes that hold 4.3% of the heat capacity. Half is carried by phonons that are faster than 2.7 km/s, and half by those that live longer than 0.11 ps. These medians follow whichever modes still carry the heat, so more scattering can raise them. Those figures are of the mean over directions. In the worst one, half of the heat is carried by modes that hold 1.8% of the heat capacity, and the carriers' velocities have a median component that way of 1.2 km/s, and their lifetimes a median of 0.10 ps. In the best, those are 3.0%, 3.2 km/s and 0.12 ps.", "By frequency, in steps of 100 cm⁻¹ from zero, the shares of the heat are 16, 9, 33, 15, 2, 1, 1, 17 and 3%, with 3% above 900. By branch, counted from the lowest at each wavevector, the first 6 carry 3, 3, 3, 3, 1 and 1%, and the other 90 together 86%.", "These are the 8 modes with the largest shares of the heat on this mesh of 135 wavevectors, each with its number of equivalent wavevectors, its frequency, speed and lifetime, and their joint share: branch 2 at q = (1/9, 0, 0), ×2, 23 cm⁻¹, 2.7 km/s, 0.85 ps, 1.0%; branch 39 at q = (1/9, 1/3, −2/5), ×4, 260 cm⁻¹, 6.4 km/s, 0.12 ps, 0.9%; branch 39 at q = (1/9, 1/3, 0), ×4, 249 cm⁻¹, 6.8 km/s, 0.10 ps, 0.9%; branch 39 at q = (1/3, 1/3, 0), ×4, 224 cm⁻¹, 6.7 km/s, 0.10 ps, 0.9%; branch 40 at q = (1/3, 1/3, 0), ×4, 228 cm⁻¹, 6.5 km/s, 0.11 ps, 0.9%; branch 40 at q = (1/9, 1/3, −2/5), ×4, 263 cm⁻¹, 6.2 km/s, 0.12 ps, 0.9%; branch 40 at q = (4/9, 1/3, −3/5), ×4, 237 cm⁻¹, 6.5 km/s, 0.10 ps, 0.8%; branch 39 at q = (2/9, 1/3, 2/5), ×4, 266 cm⁻¹, 6.3 km/s, 0.11 ps, 0.8%. The modes nearest Γ also stand for the longer waves that the mesh misses, so their shares, and those of the lowest frequencies, depend on the mesh. The four-phonon rates are sampled at random, so the lifetime and share of a mode that is scattered mostly that way can be far off.", "It would be 45% higher without four-phonon scattering, the same with one isotope of each element, and 1% lower by relaxation times, which treat every collision as resisting the flow. Tunnelling between modes gives 85% of it, or 1.0 W/(m K), which is left out of the shares of the heat above. In grains of 100 nm, whose walls scatter every phonon, it is 1.23 W/(m K), or 100% as much. That includes 1.0 W/(m K) of tunnelling, which was calculated again with the walls' scattering added to the modes' widths. Of the heat in those grains, tunnelling aside, half is carried below 265 cm⁻¹ and nine tenths below 751, and the lowest three branches carry 9%. With tunnelling, the conductivity within such a grain is 1.10 W/(m K) along a, 1.50 along b and 0.83 along c. Tunnelling isn't calculated again for the mean values without four-phonon scattering and with one isotope of each element, but is held at 1.0 W/(m K).", "By the fitted force constants, the lowest optical mode at Γ is 41 cm⁻¹, with 49% of its kinetic energy on K and 41% on O (21% on O2 and 19% on O3); and the lowest mode of the waves that double the cell, at q = (0, 1/2, 0), is 22 cm⁻¹, with 50% of its kinetic energy on O (13% on O2 and 13% on O3), 31% on K and 17% on C. Under 40 cm⁻¹ the fit can be off by tens of cm⁻¹, and can hide a weak instability. A mode can be low because its atoms are heavy, so these shares needn't show which atom is held most loosely.", "At 600 K its phonons are strongly damped. Heat then also shifts their frequencies, which is left out, and can change the value by a third or more. The widths and the four-phonon share may be too high, and the conductivity too low, since the crystal has stiff bonds, with phonons up to 2384 cm⁻¹, and where such bonds swing, as in a molecular ion, this method can overstate four-phonon scattering. Hydrogen's zero-point motion is large, and its effect on the force constants is left out. In our test, r²SCAN gave LiH 1.5 times its measured conductivity, and NaH 3 times a pressed pellet's.", "In its harmonic spectrum, by frozen waves, a mode at Γ or on the zone's boundary is too soft, beside the calculation's noise, to be sure of its frequency or that it's real."]}, "run_times": {"this_property": ["Drawing of randomly displaced supercells: 4 s on 4 vCPUs (AMD EPYC).", "r²SCAN+rVV10 single point, 74 runs: from 5 s (96 atoms, 2 k-points) to 27 s (160 atoms, 6 k-points) on 16 vCPUs, summing to 14 min.", "r²SCAN DFPT permittivity and Born charges with their ground state (32 atoms, 36 k-points, further k-points of its own for the field's response): 20 s on 16 vCPUs (AMD EPYC).", "phono3py and FourPhonon, phonon Boltzmann transport with three-phonon scattering and randomly sampled four-phonon processes, after a fit of force constants to given forces (32 atoms, 135 three-phonon q-points): 13 min on 16 vCPUs (AMD EPYC).", "Together these used 7.2 vCPU-hours."]}}